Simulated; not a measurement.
{"material": "amorphous B₆₃Sr₃₇ oxide", "family": "silicate glasses and oxynitrides", "design": {"base": "B", "second": "Sr", "second_percent": 37, "third": null, "third_percent": 0, "fourth": null, "fourth_percent": 0, "nitrogen": 0}, "nominal_atomic_percent": {"B": 27.21, "O": 56.8, "Sr": 15.98}, "method": "One cell of this glass, which learned potentials quenched from the melt and DFT then relaxed. One cell's values scatter about the glass's. Springs kept the hot anions from pairing. So fast a quench leaves more disorder than a real glass has, and the composition may really crystallise or unmix. VASP then calculated the cells in r²SCAN+rVV10 at one k-point, without spin. A cell counts as relaxed if no force is over 0.15 eV/Å. A learned potential proposes how the ions follow a strain or a field, and directions in which it slides are pinned. That can leave one cell's modulus a fifth too high. The moduli are Voigt's averages, an upper bound. Neighbours are counted within 1.32 times the cation's usual distance to its three nearest anions, and their means are over the cations. The mean bond length averages each kind of bond's median. The formation energy is from the elements' crystals and molecules, whose runs had their own cutoff and k-meshes, with no correction. The electrons' responses are plain r²SCAN's. The spectrum is of independent electrons on a finer mesh, with the empty bands raised by HSE06's shift. Tauc's line is fitted where α is 30,000 to 200,000 per cm, and no gap is given where it ends well below the cells' lowest transitions. The index is at 633 nm, from ε∞ in a finite field, with that spectrum's dispersion.", "check_against_measurements": {"summary": "Against measurements on dense films and bulk glasses of oxides and oxynitrides, this method's mean error, and its root-mean-square error in a change, were: density 1% low and 5% (45 cases); Young's modulus 18% low and 21% (29 cases); index 1% high and 3% (34 cases); dielectric constant κ 3% low and 37% (76 cases); Tauc gap 13% low and 23% (31 cases, and 1 with no value). Over amorphous materials of all sorts, they were 1% high and 2% for 50 bond lengths, and 1% high and 13% for 53 coordination numbers. No formation energy or thermal conductivity was compared.", "properties": {"density": {"bar": "met", "least_change_taken_as_resolved": "12%"}, "Young's modulus": {"bar": "missed, with an error in a change of 21% (23% among films), against a bar of 11% and 64% for predicting no change", "least_change_taken_as_resolved": "26%"}, "refractive index": {"bar": "missed, with an error in a change of 4.1% among films, against a bar of 3.5% and 19% for predicting no change", "least_change_taken_as_resolved": "7%"}, "dielectric constant κ": {"bar": "missed, with an error in a change of 37% (45% among films), against a bar of 15% and 90% for predicting no change", "least_change_taken_as_resolved": "57%"}, "Tauc gap": {"bar": "missed, with an error in a change of 23%, against a bar of 9% and 39% for predicting no change", "least_change_taken_as_resolved": "26%"}, "mean bond length": {"bar": "missed, with an error in a change of 2.7% among films, against a bar of 2% and 22% for predicting no change", "least_change_taken_as_resolved": "4%"}, "mean coordination number": {"bar": "missed, with an error in a change of 13% (15% among films), against a bar of 10% and 69% for predicting no change", "least_change_taken_as_resolved": "17%"}}}, "atoms_in_the_cell": {"B": 28, "O": 58, "Sr": 16}, "density_g_per_cm3": 3.222, "youngs_modulus_gpa": 43.01, "mean_coordination": 4.568, "mean_bond_length_angstrom": 2.076, "formation_energy_ev_per_atom": -2.84, "static_dielectric_constant": 7.659, "refractive_index": 1.607, "tauc_gap_ev": 6.329, "bulk_modulus_gpa": 38.35, "shear_modulus_gpa": 16.378, "electronic_dielectric_constant": 2.544, "hse06_gap_between_levels_at_gamma_ev": 5.676, "failures": [], "structure_from_the_learned_potential": {"cubic_cell_side_angstrom": 11.072, "positions_angstrom": {"B": [[4.365, 8.76, 0.572], [1.178, 10.509, 9.91], [4.321, 3.148, 1.917], [1.903, 10.6, 5.575], [4.231, 2.08, 4.049], [3.393, 0.131, 9.593], [7.99, 5.32, 3.243], [10.108, 4.4, 2.913], [1.217, 8.6, 11.034], [0.099, 3.667, 9.341], [1.58, 5.278, 7.725], [6.102, 9.043, 4.394], [10.983, 9.183, 5.986], [7.152, 2.292, 8.169], [0.111, 4.188, 6.268], [5.495, 6.17, 6.468], [0.472, 0.299, 3.763], [4.567, 4.178, 5.425], [9.131, 0.72, 3.081], [3.848, 4.589, 8.469], [10.5, 9.446, 8.594], [3.555, 6.359, 5.032], [0.321, 4.732, 1.621], [5.269, 9.496, 9.505], [7.584, 10.57, 8.98], [7.713, 6.401, 0.989], [0.01, 6.586, 6.376], [8.734, 4.113, 9.159]], "O": [[3.572, 1.033, 10.502], [6.599, 6.73, 6.931], [1.219, 0.587, 4.958], [4.35, 10.381, 8.96], [10.899, 10.39, 9.629], [0.315, 8.143, 0.848], [4.03, 4.286, 1.262], [6.461, 5.985, 0.75], [8.986, 4.367, 3.668], [4.752, 9.96, 1.01], [0.969, 5.151, 0.598], [10.611, 7.706, 5.792], [2.854, 7.116, 4.242], [2.902, 5.601, 8.136], [4.867, 5.095, 9.237], [4.598, 0.807, 3.972], [5.257, 2.232, 1.543], [2.084, 10.989, 9.017], [3.645, 7.809, 1.192], [4.785, 8.428, 10.252], [1.607, 10.015, 0.051], [1.326, 9.318, 5.463], [4.585, 2.817, 5.229], [9.965, 9.881, 5.409], [10.487, 5.393, 6.008], [6.555, 9.468, 9.076], [0.982, 6.601, 7.323], [10.567, 3.033, 6.275], [10.435, 3.646, 1.783], [9.005, 0.322, 1.775], [6.17, 9.507, 5.566], [0.969, 10.534, 2.858], [6.131, 8.625, 3.216], [0.415, 2.39, 9.308], [6.13, 1.564, 8.604], [2.951, 10.834, 6.367], [3.751, 5.001, 4.708], [10.397, 1.062, 3.637], [8.474, 5.237, 8.519], [9.901, 4.015, 9.963], [8.033, 11.013, 10.162], [8.411, 7.161, 0.095], [7.495, 2.451, 6.877], [5.44, 4.758, 6.319], [3.534, 2.764, 3.061], [3.61, 3.292, 8.262], [8.416, 6.041, 2.152], [1.452, 4.346, 6.617], [8.041, 10.771, 7.732], [8.064, 0.847, 3.897], [4.37, 6.891, 6.061], [1.619, 7.944, 9.921], [6.901, 5.457, 3.965], [0.767, 4.775, 8.868], [7.937, 2.97, 9.222], [9.569, 8.543, 8.895], [0.151, 9.546, 7.449], [0.078, 5.337, 2.917]], "Sr": [[2.624, 8.534, 7.584], [6.406, 0.241, 2.241], [5.433, 0.631, 6.475], [6.643, 6.711, 9.464], [3.013, 0.375, 1.775], [0.933, 8.021, 3.253], [3.038, 5.98, 10.786], [9.304, 1.024, 5.991], [1.825, 1.968, 7.336], [9.608, 1.688, 10.853], [9.254, 9.369, 0.395], [8.028, 4.613, 6.085], [4.972, 6.294, 2.603], [10.516, 6.508, 10.04], [8.228, 8.615, 6.677], [5.167, 2.89, 10.291]]}}, "structure_relaxed_by_dft": {"cubic_cell_side_angstrom": 11.07, "positions_angstrom": {"B": [[4.429, 8.736, 0.488], [1.159, 10.526, 9.955], [4.327, 3.17, 1.863], [1.89, 10.576, 5.619], [4.22, 2.1, 3.969], [3.376, 0.162, 9.627], [7.977, 5.232, 3.232], [10.087, 4.29, 2.938], [1.214, 8.583, 11.069], [0.146, 3.665, 9.378], [1.597, 5.261, 7.712], [6.189, 9.142, 4.387], [10.94, 9.191, 6.038], [7.167, 2.233, 8.135], [0.063, 4.179, 6.308], [5.452, 6.232, 6.423], [0.457, 0.291, 3.82], [4.55, 4.235, 5.342], [9.142, 0.721, 3.08], [3.888, 4.532, 8.393], [10.432, 9.499, 8.65], [3.53, 6.432, 4.945], [0.284, 4.649, 1.637], [5.322, 9.571, 9.414], [7.616, 10.655, 9.052], [7.748, 6.306, 0.981], [11.039, 6.583, 6.429], [8.749, 4.087, 9.121]], "O": [[3.549, 1.054, 10.554], [6.554, 6.784, 6.918], [1.189, 0.572, 5.029], [4.331, 10.43, 8.98], [10.867, 10.427, 9.693], [0.315, 8.12, 0.887], [4.014, 4.292, 1.191], [6.516, 5.837, 0.722], [8.956, 4.272, 3.69], [4.746, 9.935, 0.993], [0.9, 5.089, 0.599], [10.542, 7.711, 5.884], [2.83, 7.18, 4.139], [2.941, 5.556, 8.07], [4.888, 5.03, 9.195], [4.577, 0.82, 3.92], [5.338, 2.308, 1.548], [2.062, 11.006, 9.058], [3.738, 7.721, 1.028], [4.946, 8.479, 10.179], [1.604, 10.001, 0.079], [1.303, 9.293, 5.543], [4.59, 2.875, 5.126], [9.951, 9.872, 5.384], [10.441, 5.391, 6.058], [6.567, 9.6, 8.854], [0.991, 6.588, 7.329], [10.504, 3.029, 6.361], [10.394, 3.553, 1.785], [9.064, 0.328, 1.768], [6.251, 9.641, 5.549], [0.969, 10.503, 2.935], [6.218, 8.678, 3.223], [0.489, 2.393, 9.382], [6.187, 1.454, 8.602], [2.959, 10.811, 6.389], [3.74, 5.066, 4.621], [10.396, 1.073, 3.671], [8.465, 5.22, 8.498], [9.91, 3.998, 9.93], [7.878, 10.988, 10.336], [8.416, 7.119, 0.109], [7.424, 2.429, 6.826], [5.393, 4.816, 6.271], [3.502, 2.753, 2.973], [3.656, 3.23, 8.156], [8.447, 5.958, 2.155], [1.417, 4.322, 6.615], [8.351, 10.884, 7.94], [8.048, 0.824, 3.867], [4.334, 6.96, 5.99], [1.608, 7.937, 9.939], [6.866, 5.387, 3.921], [0.824, 4.774, 8.899], [7.968, 2.926, 9.163], [9.553, 8.552, 8.992], [0.074, 9.59, 7.492], [0.073, 5.216, 2.957]], "Sr": [[2.608, 8.534, 7.633], [6.449, 0.266, 2.116], [5.344, 0.726, 6.416], [6.642, 6.655, 9.46], [2.994, 0.321, 1.811], [0.789, 8.023, 3.337], [2.958, 5.877, 10.726], [9.273, 1.027, 5.972], [1.777, 1.948, 7.341], [9.595, 1.651, 10.817], [9.219, 9.336, 0.462], [7.971, 4.615, 6.081], [4.983, 6.286, 2.531], [10.508, 6.501, 10.047], [8.192, 8.711, 6.789], [5.198, 2.85, 10.259]]}}, "run_times": ["melt and quench on the learned potential PET-MAD-S 1.6 (with VASP's single points, to correct its pressure), 6 runs (97 to 102 atoms): 5,573 to 7,190 s each on 4 vCPUs (AMD EPYC).", "r²SCAN+rVV10 relaxation in VASP, 6 runs (97 to 102 atoms): 400 to 1,805 s each on 16 vCPUs (AMD EPYC, Intel Xeon).", "r²SCAN response to a field in VASP, 4 runs (97 to 102 atoms): 604 to 1,749 s each on 16 vCPUs (AMD EPYC, Intel Xeon).", "r²SCAN+rVV10 force constants in VASP, 4 runs (97 to 102 atoms): 419 to 858 s each on 16 vCPUs (AMD EPYC).", "r²SCAN+rVV10 elastic constants in VASP, 5 runs (97 to 102 atoms): 1,308 to 1,887 s each on 16 vCPUs (AMD EPYC, Intel Xeon).", "HSE06 levels in VASP, 4 runs (97 to 102 atoms): 102 to 195 s each on 16 vCPUs (AMD EPYC, Intel Xeon).", "r²SCAN optical spectrum in VASP, 4 runs (97 to 102 atoms): 403 to 975 s each on 16 vCPUs (AMD EPYC, Intel Xeon).", "r²SCAN+rVV10 elastic constants in VASP, with no result: 1,884 s on 16 vCPUs (AMD EPYC)."]}